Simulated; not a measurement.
{"formula": "C6H4FeN3O4S", "space_group": "P-1", "property": "band gap and magnetic moments under pressure", "method": {"name": "r²SCAN+rVV10, from cells of slightly less and more volume with the shape and atoms relaxed, at 0 K", "program": "dft", "known_error": "In our tests of r²SCAN on nine mostly stiff crystals without moments, the gap's dE/d ln V was on average 1.0 eV from the measured one and its dE/dP 7 meV per GPa, though a soft crystal's error per GPa can be many times that, and those tests say nothing of a magnet's slopes."}, "notes": ["Its molecules, chains or layers are only weakly bound to one another, so the modulus, and any slope per GPa, is rough.", "The remaining notes are on the crystal's structure and ground state.", "Without a U, the gap in r²SCAN+rVV10 of a compound with moments on an open d shell can be several times too narrow.", "r²SCAN+rVV10 can choose the wrong magnetic order, or give one to a crystal that really has none."], "values": {"gap_slope_with_pressure_meV_per_GPa": -90.5, "gap_slope_with_log_volume_eV": 1.06, "least_direct_gap_slope_with_log_volume_eV": 1.13, "log_moment_slope_with_log_volume": 0.79, "hydrostatic_bulk_modulus_GPa": 11.8}, "structure": {"cell": {"a": 6.471, "b": 8.079, "c": 9.381, "alpha": 74.91, "beta": 72.03, "gamma": 78.02}, "sites": [["Fe", "2i", 0.0795, 0.1519, 0.471], ["C", "2i", 0.2475, 0.2967, 0.8864], ["C", "2i", 0.2645, 0.1262, 0.8757], ["C", "2i", 0.3439, 0.8879, 0.2312], ["C", "2i", 0.3556, 0.719, 0.2168], ["C", "2i", 0.4397, 0.37, 0.84], ["C", "2i", 0.4664, 0.0334, 0.8176], ["O", "2i", 0.1733, 0.5227, 0.5782], ["O", "2i", 0.2484, 0.6381, 0.8753], ["O", "2i", 0.3988, 0.3991, 0.1648], ["O", "2i", 0.4962, 0.2102, 0.4596], ["N", "2i", 0.083, 0.6638, 0.5601], ["N", "2i", 0.331, 0.1667, 0.4694], ["N", "2i", 0.4284, 0.5485, 0.8508], ["H", "2i", 0.0915, 0.3703, 0.9313], ["H", "2i", 0.1186, 0.064, 0.9117], ["H", "2i", 0.2107, 0.6558, 0.2506], ["H", "2i", 0.4764, 0.8998, 0.8116], ["S", "2i", 0.0807, 0.0047, 0.299]], "relaxed_in": "r²SCAN+rVV10", "starting_structure": "a measured one from the Crystallography Open Database"}, "ground_state": {"method": "r²SCAN+rVV10", "program": "dft", "energy_above_hull_meV_per_atom": 565, "band_gap_eV": 1.6, "magnetic_order": "antiferromagnetic"}, "notes_on_the_results": {"notes": ["With 2% less and more volume (steps of 0.02 in ln V), and the shape and atoms relaxed, in the same magnetic order, the pressure changes by +0.25 and −0.22 GPa, which is a bulk modulus of 11.8 GPa. Each 1% of volume changes a by 0.52%, b by 0.13% and c by 0.25%, and the angles too.", "The r²SCAN+rVV10 gap changes by −20 meV when squeezed and by +22 meV when stretched, so dE/d ln V is 1.06 eV and dE/dP is −90.5 meV per GPa.", "The least direct gap changes by −22 meV when squeezed and by +23 meV when stretched, so its dE/d ln V is 1.13 eV and its dE/dP is −96.5 meV per GPa.", "The integral of the spin density's size, which is 0.14 μB per atom, changes by −1.73% when squeezed and by +1.43% when stretched, so d ln m/d ln V is 0.79.", "The remaining notes are on the crystal's structure and ground state.", "Its volume ends 6% smaller than in the measured structure from which it began. The calculation leaves out thermal and zero-point expansion."]}, "run_times": {"this_property": ["r²SCAN+rVV10 relaxation in a fixed cell, 11 runs (38 atoms, 96 k-points, spin-polarised): from 2.4 min (6 steps) to 9.5 min (10 steps) on 16 vCPUs, summing to 53 min.", "r²SCAN+rVV10 single point with band energies, 3 runs (38 atoms, 96 k-points, spin-polarised): from 2.4 min to 3.5 min (both of those: bands at 78 k-points) on 16 vCPUs (Intel Xeon), summing to 8.8 min.", "Together these used 17 vCPU-hours."]}}